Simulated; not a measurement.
{"formula": "SrLaZn", "space_group": "I4mm", "property": "relaxed structure and formation energy", "method": {"name": "r²SCAN", "program": "dft", "known_error": "On alloys and other crystals with few anions or none in our tests, it missed measured formation enthalpies by 0.05 eV per atom and volumes by 1.5% on average. Its competing phases and elements may have used any of our builds. Put on one zero, their energies agreed within 0.13 meV per atom in nine of ten, but about one magnetic run in fifty ended in another state."}, "notes": ["A learned potential took the relaxation's first steps, and DFT finished it. No distortion of lower symmetry was looked for, except any that an order of spins or orbitals brings, so the crystal may be unstable against one.", "The states at the Fermi level are averaged over about 0.1 eV.", "Our list of phases has no other structure of this formula, so none was compared."], "values": {"formation_energy_eV_per_atom": null, "energy_above_hull_meV_per_atom": null, "cohesive_energy_eV_per_atom": 2.55, "band_gap_eV": 0.0, "states_at_fermi_level_per_eV_per_atom": 0.73, "unenhanced_sommerfeld_coefficient_mJ_per_K2_per_mol_of_atoms": 1.71, "density_g_per_cm3": 4.71, "volume_Å3_per_atom": 34.28, "magnetic_order": "antiferromagnetic", "kind_of_order_is_decided_in_this_method": true, "net_moment_μB_per_formula_unit": 0.0, "dimensions_of_bonding": 3, "is_polar": true, "nearest_neighbours_Å": {"La–Zn": 3.16, "Sr–Zn": 3.38}, "neighbours": {"Sr": "4 Zn at 3.38 Å, 5 La (1 at 3.68 and 4 at 4.32 Å) and 4 Sr at 3.82 Å", "La": "4 Zn at 3.16 Å, 5 Sr (1 at 3.68 and 4 at 4.32 Å) and 4 La at 3.82 Å", "Zn": "4 La at 3.16 Å and 4 Sr at 3.38 Å"}, "shortest_distances_of_other_pairs_Å": {"Zn–Zn": 3.82}, "lowest_mixture_of_other_formulas": [{"formula": "LaZn", "space_group": "Pm-3m", "share_of_atoms": 0.667, "formation_energy_eV_per_atom": -0.329, "structure_is_from": "the Materials Project"}, {"formula": "Sr", "share_of_atoms": 0.333}], "energy_above_that_mixture_meV_per_atom": null}, "structure": {"cell": {"a": 3.821, "c": 14.088}, "sites": [["Sr", "2a", 0, 0, 0], ["La", "2a", 0, 0, 0.261], ["Zn", "2a", 0, 0, 0.644]], "relaxed_in": "r²SCAN", "before_relaxation": {"source": "a calculated one from the Alexandria database", "space_group": "I4mm", "cell": {"a": 3.832, "c": 13.925}, "sites": [["Sr", "2a", 0, 0, 0], ["La", "2a", 0, 0, 0.2673], ["Zn", "2a", 0, 0, 0.6481]]}}, "notes_on_the_results": {"notes": ["The hull is built from a list of measured and predicted phases of these elements, in the same method. Most of those were relaxed by a learned potential and then loosely by DFT, which in a few left the potential's cell as it was. Unlike the crystal, the competing phases and elements weren't searched for opposed orders of spins that no one atom holds, which could lower some of them.", "The formation energy is relative to fcc Sr (ferromagnetic in r²SCAN, unlike the real metal; the moments lower that metal by about 8 meV per Sr atom), double hcp La and hcp Zn. The magnetic state that is counted for Sr and La may not be the lowest in this method, and a lower one would raise the formation energy.", "Each spin is spread over several atoms or lies between them. The spin density's absolute value adds up to 0.45 μB per formula unit, and the moments within atomic spheres, without their signs, to 0.17. The state that counts as parallel spins has a net moment of 0.24 μB per formula unit. DFT often gives a metal weak moments that the real one lacks, so this one's may not be real."]}, "run_times": {"relaxation_and_ground_state": ["The learned potential PET-MAD, first guess at the structure, which DFT may not use (3 atoms): 11 s on 4 vCPUs (AMD EPYC).", "r²SCAN single point, 8 runs: from 7 s (3 atoms, 400 k-points, light settings) to 27 s (6 atoms, 200 k-points, spin-polarised, light settings) on 4 vCPUs (AMD EPYC), summing to 1.9 min.", "r²SCAN single point (6 atoms, 288 k-points, spin-polarised, light settings): 20 s on 16 vCPUs (AMD EPYC).", "r²SCAN relaxation (3 atoms, 400 k-points, spin-polarised, 5 steps): 28 s on 4 vCPUs (AMD EPYC).", "r²SCAN relaxation, 2 runs (3 atoms, 2,304 k-points): 13 s (5 steps) and 33 s (spin-polarised, 4 steps) on 16 vCPUs (AMD EPYC).", "r²SCAN single point, 14 runs (spin-polarised): from 8 s (3 atoms, 200 k-points, light settings) to 3.8 min (6 atoms, 1,152 k-points) on 4 vCPUs (Intel Xeon), summing to 17 min.", "r²SCAN single point, 2 runs (6 atoms, 3,200 k-points, spin-polarised): 7.7 to 10 min each on 4 vCPUs (Intel Xeon).", "r²SCAN single point with band energies (6 atoms, 1,152 k-points, bands at 123 k-points, spin-polarised): 1.8 min on 4 vCPUs (Intel Xeon).", "Together these used 2.9 vCPU-hours."]}}